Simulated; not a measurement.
{"title": "Electromigration barriers: the Al vacancy on Ni2Al3(10-10)", "crystal": {"formula": "Ni2Al3", "structure": "D513", "space group": "P-3m1 (164)", "r²SCAN conventional cell's edges in Å, and its angles": [4.006, 4.006, 4.866, 90.0, 90.0, 120.0]}, "face": "An ideal cut, bare and relaxed, with no search for a reconstruction or segregation. It has Al outermost. Of this plane's 3 ideal cuts it's the lowest in r²SCAN, at the exact composition. Those cuts are all between whole layers. A face with only part of its top layer wasn't among them, and can be lower.", "method": "Plane-wave PAW DFT, in a periodic slab of 104 atoms, 8.0 Å thick, with its lowest layers held, about 15 Å of vacuum and a dipole correction, at the perfect crystal's lattice at 0 K, with no spin–orbit coupling or zero-point energy. The learned potential PET-MAD proposed the starting structures, and gives none of the values. Structures and vibrations are r²SCAN's, without spin, with 0.25 eV of Gaussian smearing and k-points about 0.25 Å⁻¹ apart. Energies are single points on an interpolated mesh that is twice as fine, extrapolated from 0.15 eV of smearing to none, each with a search for lower electronic and magnetic states at 0.39 Å⁻¹. PBEsol and RPBE take those structures, scaled to their own volumes of the crystal. The smooth cutoff's middle is 480 eV in r²SCAN and 360 eV in the others.", "lab_check": "This method missed its lab check. The main method differed from 11 measured barriers of a metal's own adatom, on faces of Al, Cu, Ir, Rh and W, by 22% on average (9 too high), and gave no value for 1 more. Our limit for passing is 20%. Vacancies, formation energies and compounds' faces are unchecked.", "our_tests": "In r²SCAN, on pure metals, larger slabs moved 47 defects' easiest barriers on average by 5% of their mean size (0.29 eV at most, and 8 by over 10%), their formation energies by 10% (0.22 eV, and 22), and 39 activation energies by 4% (0.28 eV, and 7). Denser k-points moved barriers and activation energies by under 1% on average, and δD's prefactor by up to twofold. Compounds' faces weren't tested so. A search can miss a lower form or route. ", "about": "As this defect travels it carries 1 Al atom the other way. A migration barrier is the highest saddle of the lowest route found on which the defect advances without end, over the lowest form that has the same atoms, which needn't lie on that route. How much it carries depends on its number too, so the activation energy adds its formation energy, with atoms taken from or given to the bulk. That is an effective energy at 300 °C, with the chemical potentials that the bulk's single defects set at the exact composition. δD is its number per area in equilibrium, with its vibrations' entropy, times its diffusion coefficient and an atom's volume, on a terrace with no steps or thermal expansion. Neither δD nor the activation energy is given where it forms for under 0.15 eV in this slab, since a face with so cheap a defect wouldn't stay as it was cut. Rates are from classical harmonic transition-state theory, with the forms in equilibrium with each other, and are poor for barriers under about 0.15 eV. All methods use r²SCAN's vibrations of all the free atoms, in which any mode under 1.0 THz counts as that, but for a saddle's unstable one. Diffusion is that of a walk on the listed hops. A hop with no prefactor of its own takes that of r²SCAN's limiting one, and a form with no vibrations of its own takes the entropy of r²SCAN's lowest. The walk's count of parallel paths can be threefold off. The temperatures stand for a working chip, an accelerated test and the hottest step in making its wiring, at zero pressure. The current's force isn't calculated here. Lengths are in Å, volumes in Å³, charges in e and moments in μB. Directions have three indices. Bader charges are rough, and are left out where the program found their basins unstable.", "search": {"about": "The potential tried hops of near atoms of either element into an empty site, and of two in a chain where one alone fell back. The defect had to stay within about 5 Å across, with at most three further misplaced atoms or empty sites, and no deeper than 1.6 Å. It sought no saddle over 7 eV. r²SCAN screened the likely hops by single points, and refined the lowest routes by climbing-image elastic bands.", "on the potential": {"forms": 12, "elastic bands": 35}, "in r²SCAN": {"single points": 8, "relaxations": 3, "elastic bands": 4}}, "supercell": [[8.012, -9.7328, 0.0], [8.012, 9.7328, 0.0], [0.0, 0.0, 23.0]], "top layers of the clean face, in r²SCAN": {"Al": {"mean Bader charge": 1.42}, "Ni": {"mean Bader charge": -2.94}}, "forms, with energies over each method's lowest": [{"form": 1, "energy, eV": {"r²SCAN": 0.0, "PBEsol": 0.0, "RPBE": 0.0}, "in r²SCAN": {"parts": [{"part": "Al vacancy", "site's depth under the top": 0.0, "neighbours": {"Ni": "2 at 2.32, 1 at 2.42", "Al": "1 at 2.57"}, "neighbours in the perfect cell": {"Ni": "2 at 2.30, 1 at 2.44", "Al": "1 at 2.70"}, "neighbours' mean Bader charges": {"Ni": -2.47, "Al": 1.76}}], "structure": {"elements, in order": "Al24Ni16Al39Ni24", "positions": [[2.003, 1.7115, 6.5], [0.0, 0.0, 7.6564], [10.015, -6.5778, 8.8129], [6.009, -3.1549, 6.5], [4.006, -4.8664, 7.6564], [6.009, -1.7114, 8.8129], [6.009, 1.7115, 6.5], [4.006, 0.0, 7.6564], [6.009, 3.155, 8.8129], [6.009, 6.5779, 6.5], [4.006, 4.8664, 7.6564], [14.021, -1.7114, 8.8129], [10.015, -3.1549, 6.5], [8.012, -4.8664, 7.6564], [10.015, -1.7114, 8.8129], [10.015, 1.7115, 6.5], [8.012, 0.0, 7.6564], [10.015, 3.155, 8.8129], [10.015, 6.5779, 6.5], [8.012, 4.8664, 7.6564], [2.003, -1.7114, 8.8129], [14.021, 1.7115, 6.5], [12.018, 0.0, 7.6564], [6.009, -6.5778, 8.8129], [10.015, -5.5775, 6.5], [2.003, 0.7111, 8.8129], [6.009, -0.7111, 6.5], [6.009, -4.1553, 8.8129], [6.009, 4.1553, 6.5], [6.009, 0.7111, 8.8129], [14.021, -0.7111, 6.5], [6.009, 5.5775, 8.8129], [10.015, -0.7111, 6.5], [10.015, -4.1553, 8.8129], [10.015, 4.1553, 6.5], [10.015, 0.7111, 8.8129], [2.003, -0.7111, 6.5], [10.015, 5.5775, 8.8129], [6.009, -5.5775, 6.5], [14.021, 0.7111, 8.8129], [8.012, -8.037, 9.969], [1.9992, 0.009, 11.1205], [8.0118, -6.5914, 12.2228], [1.98, 1.7353, 13.4216], [4.0036, -3.1649, 9.9493], [6.0121, -4.8621, 11.1308], [3.991, -1.715, 12.2187], [6.0063, -3.1115, 13.4113], [12.0208, 4.5631, 14.5045], [4.0045, 1.7023, 9.9434], [6.0112, 0.006, 11.1295], [3.997, 3.1441, 12.2154], [6.0107, 1.7437, 13.4187], [3.9611, -0.2943, 14.4915], [12.0204, -3.165, 9.9492], [6.0079, 4.8686, 11.1337], [12.0327, -1.7151, 12.2185], [5.9864, 6.5998, 13.4036], [4.0029, 4.5631, 14.5044], [8.012, -3.1649, 9.9487], [10.0117, -4.8621, 11.1308], [8.0119, -1.717, 12.2114], [10.0175, -3.1116, 13.4113], [8.0118, -5.1499, 14.5078], [8.012, 1.7008, 9.9441], [10.0127, 0.0061, 11.1295], [8.0119, 3.14, 12.2058], [10.0132, 1.7436, 13.4188], [8.0119, -0.3182, 14.5114], [8.012, 6.5805, 9.9961], [10.016, 4.8685, 11.1336], [8.0119, 8.0385, 12.3487], [10.0374, 6.5999, 13.4033], [8.012, 4.5276, 14.5117], [12.0195, 1.7023, 9.9435], [14.0247, 0.0092, 11.1204], [12.0268, 3.1441, 12.2155], [14.0437, 1.7353, 13.4215], [12.0628, -0.2949, 14.4916], [8.012, -5.5821, 9.9483], [8.0119, -9.0121, 12.3199], [10.0123, -5.5463, 13.4487], [4.0091, -0.7155, 9.9486], [4.014, -4.1487, 12.2839], [5.9972, -0.681, 13.4427], [4.0036, 4.1502, 9.9466], [4.0169, 0.7369, 12.2745], [6.0072, 4.1725, 13.4525], [12.0148, -0.7155, 9.9486], [12.0099, -4.1488, 12.2839], [14.0424, -0.6991, 13.3743], [8.0119, -0.717, 9.9418], [8.0119, -4.1403, 12.2889], [10.0265, -0.6811, 13.4426], [8.0119, 4.1533, 9.9464], [8.012, 0.7226, 12.2873], [10.0167, 4.1724, 13.4525], [8.012, 9.0143, 9.957], [8.012, 5.5812, 12.308], [1.9813, -0.6988, 13.3746], [12.0202, 4.1502, 9.9466], [12.007, 0.7368, 12.2748], [6.0113, -5.5462, 13.4487]]}}}, {"form": 2, "energy, eV": {"r²SCAN": 1.74, "PBEsol": 1.67, "RPBE": 1.58}, "in r²SCAN": {"parts": [{"part": "Al vacancy", "site's depth under the top": 1.1}]}}], "hops, with energies likewise": [{"hop": 1, "from form": 1, "to form": 1, "moves": ["Al goes 3.92 Å, from Al's site to Al's site"], "saddle, eV": {"r²SCAN": 1.54, "PBEsol": 1.53, "RPBE": 1.29}, "r²SCAN Vineyard prefactor from form 1, THz": 38.0}, {"hop": 2, "from form": 2, "to form": 1, "moves": ["Al goes 2.98 Å, from Al's site to Al's site"], "saddle, eV": {"r²SCAN": 2.04, "PBEsol": 1.91, "RPBE": 1.82}}, {"hop": 3, "from form": 1, "to form": 1, "moves": ["Al goes 3.67 Å, from Al's site to Al's site", "Al goes 3.07 Å, from Al's site to Al's site"], "saddle, eV": {"r²SCAN": 2.15, "PBEsol": 2.02, "RPBE": 1.82}, "r²SCAN Vineyard prefactor from form 1, THz": 230.0}], "directions": {"along [010]": {"the hops in one period of r²SCAN's route, each in some orientation and sense": [1], "limiting hop": {"r²SCAN": 1, "PBEsol": 1, "RPBE": 1}, "migration barrier, eV": {"r²SCAN": 1.54, "PBEsol": 1.53, "RPBE": 1.29, "spread": "0.25 eV, or 17% of their mean size"}, "activation energy, with its formation, eV": {"r²SCAN": 2.43, "PBEsol": 2.41, "RPBE": 1.91, "spread": "0.52 eV, or 23% of their mean size"}, "rates": {"r²SCAN unstable mode, i THz": 1.6, "r²SCAN Vineyard prefactor from form 1, in the fixed cell, THz": 38.0, "log10 of the passages over one such saddle each way, per second, over the number of defects in the lowest form": {"100 °C": {"r²SCAN": -7.2, "PBEsol": -7.1, "RPBE": -3.8, "spread": 3.4}, "300 °C": {"r²SCAN": 0.1, "PBEsol": 0.1, "RPBE": 2.2, "spread": 2.1}, "400 °C": {"r²SCAN": 2.1, "PBEsol": 2.1, "RPBE": 3.9, "spread": 1.8}}}, "log10 of the defect's own diffusion coefficient at 300 °C, in cm²/s": {"r²SCAN": -14.7, "PBEsol": -14.7, "RPBE": -12.5}, "log10 of δD, in cm³/s": {"100 °C": {"r²SCAN": -41.7, "PBEsol": -41.3, "RPBE": -34.6, "spread": 7.1}, "300 °C": {"r²SCAN": -30.2, "PBEsol": -30.0, "RPBE": -25.6, "spread": 4.6}, "400 °C": {"r²SCAN": -27.0, "PBEsol": -26.8, "RPBE": -23.1, "spread": 3.9}}, "limiting saddle, in r²SCAN": {"moving atoms": [{"element": "Al", "off the straight line": 1.07, "neighbours": {"Ni": "1 at 2.18", "Al": "1 at 3.19, 1 at 3.21"}, "Bader charge": 0.72}], "structure": {"elements, in order": "Al24Ni16Al39Ni24", "positions": [[2.003, 1.7115, 6.5], [0.0, 0.0, 7.6564], [10.015, -6.5778, 8.8129], [6.009, -3.1549, 6.5], [4.006, -4.8664, 7.6564], [6.009, -1.7114, 8.8129], [6.009, 1.7115, 6.5], [4.006, 0.0, 7.6564], [6.009, 3.155, 8.8129], [6.009, 6.5779, 6.5], [4.006, 4.8664, 7.6564], [14.021, -1.7114, 8.8129], [10.015, -3.1549, 6.5], [8.012, -4.8664, 7.6564], [10.015, -1.7114, 8.8129], [10.015, 1.7115, 6.5], [8.012, 0.0, 7.6564], [10.015, 3.155, 8.8129], [10.015, 6.5779, 6.5], [8.012, 4.8664, 7.6564], [2.003, -1.7114, 8.8129], [14.021, 1.7115, 6.5], [12.018, 0.0, 7.6564], [6.009, -6.5778, 8.8129], [10.015, -5.5775, 6.5], [2.003, 0.7111, 8.8129], [6.009, -0.7111, 6.5], [6.009, -4.1553, 8.8129], [6.009, 4.1553, 6.5], [6.009, 0.7111, 8.8129], [14.021, -0.7111, 6.5], [6.009, 5.5775, 8.8129], [10.015, -0.7111, 6.5], [10.015, -4.1553, 8.8129], [10.015, 4.1553, 6.5], [10.015, 0.7111, 8.8129], [2.003, -0.7111, 6.5], [10.015, 5.5775, 8.8129], [6.009, -5.5775, 6.5], [14.021, 0.7111, 8.8129], [8.0065, -8.036, 9.9653], [2.003, 0.0578, 11.0798], [8.0157, -6.6008, 12.2251], [2.0029, 1.7247, 13.401], [4.0022, -3.1514, 9.9924], [6.0113, -4.8652, 11.1332], [4.0237, -1.6902, 12.3466], [6.0328, -3.1341, 13.412], [12.0228, 4.5419, 14.5086], [4.0114, 1.6968, 9.9653], [6.0037, 0.0077, 11.1246], [4.0021, 3.132, 12.2251], [5.9918, 1.73, 13.4204], [2.003, -0.7344, 15.4713], [12.0178, -3.1672, 9.9507], [6.0066, 4.8676, 11.1331], [12.029, -1.7176, 12.218], [5.9851, 6.5987, 13.4119], [4.0045, 4.5737, 14.506], [8.0122, -3.1672, 9.9507], [10.0149, -4.872, 11.1293], [8.0009, -1.7176, 12.218], [10.0149, -3.114, 13.4036], [8.0133, -5.1592, 14.506], [8.0094, 1.703, 9.9415], [10.0149, 0.0009, 11.1233], [8.0037, 3.1422, 12.2119], [10.0149, 1.7419, 13.4163], [7.9918, -0.3006, 14.4989], [8.0157, 6.5814, 9.9924], [10.015, 4.8597, 11.1325], [7.9941, 8.0427, 12.3466], [10.0149, 6.5828, 13.3813], [8.0071, 4.5419, 14.5086], [12.0205, 1.703, 9.9415], [14.0262, 0.0077, 11.1246], [12.0262, 3.1422, 12.2119], [14.038, 1.73, 13.4205], [12.038, -0.3005, 14.4989], [8.0115, -5.5862, 9.9479], [8.0121, -9.017, 12.3107], [10.0149, -5.5517, 13.4499], [4.0062, -0.7192, 9.9607], [4.0087, -4.149, 12.2999], [6.0065, -0.7018, 13.3849], [4.0064, 4.1466, 9.9479], [4.0057, 0.7158, 12.3106], [6.0055, 4.1735, 13.4491], [12.0193, -0.7171, 9.9474], [12.01, -4.1537, 12.2835], [14.0233, -0.7018, 13.3848], [8.0106, -0.7171, 9.9474], [8.0199, -4.1537, 12.2835], [10.0149, -0.6815, 13.429], [8.0107, 4.1545, 9.9467], [8.0246, 0.7348, 12.2694], [10.0149, 4.1676, 13.457], [8.0117, 9.0137, 9.9607], [8.0092, 5.5838, 12.2999], [2.0029, -0.7104, 13.2956], [12.0192, 4.1545, 9.9467], [12.0052, 0.7348, 12.2694], [6.0124, -5.5593, 13.4491]]}}}, "across [010]": {"the hops in one period of r²SCAN's route, each in some orientation and sense": [3], "limiting hop": {"r²SCAN": 3, "PBEsol": 3, "RPBE": 3}, "migration barrier, eV": {"r²SCAN": 2.15, "PBEsol": 2.02, "RPBE": 1.82, "spread": "0.33 eV, or 17% of their mean size"}, "activation energy, with its formation, eV": {"r²SCAN": 3.05, "PBEsol": 2.89, "RPBE": 2.44, "spread": "0.61 eV, or 22% of their mean size"}, "rates": {"r²SCAN unstable mode, i THz": 0.9, "r²SCAN Vineyard prefactor from form 1, in the fixed cell, THz": 230.0, "log10 of the passages over one such saddle each way, per second, over the number of defects in the lowest form": {"100 °C": {"r²SCAN": -14.7, "PBEsol": -13.0, "RPBE": -10.2, "spread": 4.5}, "300 °C": {"r²SCAN": -4.6, "PBEsol": -3.4, "RPBE": -1.7, "spread": 2.9}, "400 °C": {"r²SCAN": -1.8, "PBEsol": -0.8, "RPBE": 0.7, "spread": 2.5}}}, "log10 of the defect's own diffusion coefficient at 300 °C, in cm²/s": {"r²SCAN": -19.2, "PBEsol": -18.0, "RPBE": -16.3}, "log10 of δD, in cm³/s": {"100 °C": {"r²SCAN": -49.0, "PBEsol": -47.0, "RPBE": -40.9, "spread": 8.1}, "300 °C": {"r²SCAN": -34.7, "PBEsol": -33.3, "RPBE": -29.4, "spread": 5.3}, "400 °C": {"r²SCAN": -30.7, "PBEsol": -29.6, "RPBE": -26.2, "spread": 4.5}}, "limiting saddle, in r²SCAN": {"moving atoms": [{"element": "Al", "off the straight line": 0.94, "neighbours": {"Ni": "1 at 2.42, 1 at 2.64", "Al": "1 at 2.57, 1 at 2.80, 1 at 2.82"}, "Bader charge": 0.71}, {"element": "Al", "off the straight line": 0.33, "neighbours": {"Ni": "2 at 2.37, 1 at 2.51", "Al": "1 at 2.80, 1 at 2.83, 1 at 2.92"}, "Bader charge": 1.02}], "structure": {"elements, in order": "Al24Ni16Al39Ni24", "positions": [[2.003, 1.7115, 6.5], [0.0, 0.0, 7.6564], [10.015, -6.5778, 8.8129], [6.009, -3.1549, 6.5], [4.006, -4.8664, 7.6564], [6.009, -1.7114, 8.8129], [6.009, 1.7115, 6.5], [4.006, 0.0, 7.6564], [6.009, 3.155, 8.8129], [6.009, 6.5779, 6.5], [4.006, 4.8664, 7.6564], [14.021, -1.7114, 8.8129], [10.015, -3.1549, 6.5], [8.012, -4.8664, 7.6564], [10.015, -1.7114, 8.8129], [10.015, 1.7115, 6.5], [8.012, 0.0, 7.6564], [10.015, 3.155, 8.8129], [10.015, 6.5779, 6.5], [8.012, 4.8664, 7.6564], [2.003, -1.7114, 8.8129], [14.021, 1.7115, 6.5], [12.018, 0.0, 7.6564], [6.009, -6.5778, 8.8129], [10.015, -5.5775, 6.5], [2.003, 0.7111, 8.8129], [6.009, -0.7111, 6.5], [6.009, -4.1553, 8.8129], [6.009, 4.1553, 6.5], [6.009, 0.7111, 8.8129], [14.021, -0.7111, 6.5], [6.009, 5.5775, 8.8129], [10.015, -0.7111, 6.5], [10.015, -4.1553, 8.8129], [10.015, 4.1553, 6.5], [10.015, 0.7111, 8.8129], [2.003, -0.7111, 6.5], [10.015, 5.5775, 8.8129], [6.009, -5.5775, 6.5], [14.021, 0.7111, 8.8129], [8.0178, -8.0279, 9.9649], [1.9911, -0.0018, 11.1372], [8.0139, -6.5831, 12.2277], [1.9809, 1.7343, 13.4394], [4.0051, -3.163, 9.9532], [6.0075, -4.8548, 11.1358], [3.9783, -1.719, 12.2275], [6.003, -3.1107, 13.4258], [11.9632, 4.5238, 14.5104], [4.0011, 1.6972, 9.9388], [6.008, -0.0106, 11.1343], [3.9994, 3.132, 12.2035], [5.9907, 1.727, 13.4184], [3.8991, -0.2722, 14.4906], [12.0078, -3.1558, 9.9653], [5.9969, 4.9639, 11.1535], [12.1993, -1.7728, 12.2876], [7.817, 7.8752, 14.6594], [4.0755, 4.5876, 14.4673], [8.013, -3.1628, 9.9537], [10.0017, -4.8762, 11.1258], [8.0155, -1.7177, 12.2253], [10.0505, -3.1054, 13.3933], [8.0136, -5.1497, 14.5108], [8.0152, 1.7086, 9.9752], [10.0316, -0.0286, 11.1493], [8.0076, 3.1605, 12.3054], [10.0326, 1.7419, 13.4288], [8.015, -0.3232, 14.5094], [8.0192, 6.5607, 9.8919], [10.029, 4.8427, 11.1216], [7.9229, 8.0036, 12.0991], [9.9931, 6.6009, 13.4018], [7.8752, 5.0805, 14.4987], [12.0159, 1.7002, 9.9406], [14.0251, 0.0523, 11.1243], [12.0156, 3.1518, 12.2043], [14.0323, 1.7894, 13.4311], [12.1098, -0.2521, 14.4972], [8.0082, -5.5833, 9.9479], [8.0162, -9.0016, 12.3147], [10.024, -5.5528, 13.4501], [4.0006, -0.7183, 9.9525], [4.0022, -4.1319, 12.2985], [5.9722, -0.6881, 13.4586], [4.0048, 4.1517, 9.9428], [3.9953, 0.7153, 12.2756], [6.0279, 4.1194, 13.3679], [12.0294, -0.7189, 9.9647], [11.9658, -4.17, 12.2585], [14.1527, -0.591, 13.4488], [8.0175, -0.7102, 9.9517], [8.0138, -4.1367, 12.2912], [10.0559, -0.68, 13.4676], [8.0072, 4.1429, 9.9554], [8.0106, 0.7199, 12.2979], [9.9596, 4.1798, 13.4351], [8.0078, 9.0307, 9.9282], [8.0503, 5.5861, 12.1825], [1.8574, -0.7267, 13.4516], [12.0212, 4.1539, 9.9424], [12.0326, 0.723, 12.2827], [5.9923, -5.5286, 13.4536]]}}}}, "for reference, copper's vacancy on (111), calculated alike": {"migration barrier, eV": {"r²SCAN": 0.74, "PBEsol": 0.75, "RPBE": 0.63}, "activation energy, with its formation, eV": {"r²SCAN": 1.61, "PBEsol": 1.68, "RPBE": 1.35}}, "run_times": ["r²SCAN relaxation of the crystal, and its stresses in each functional, in the DFT code (5 atoms): 54 s on 16 vCPUs (AMD EPYC).", "r²SCAN relaxation of the clean face in the DFT code (13 atoms): 10 s on 16 vCPUs (AMD EPYC).", "r²SCAN relaxation, 3 runs (103 to 104 atoms): 22 to 62 s each on 16 vCPUs (AMD EPYC).", "r²SCAN single point, with a search for lower electronic states, in the DFT code, 6 runs (103 to 104 atoms): 289 to 735 s each on 16 vCPUs (AMD EPYC, AMD EPYC 9755, AMD EPYC 9R45, Intel Xeon, Intel Xeon 6975P-C).", "PBEsol single point, with a search for lower electronic states, in the DFT code (104 atoms): 13 s on one H100.", "RPBE single point, with a search for lower electronic states, in the DFT code (104 atoms): 14 s on one H100.", "r²SCAN vibrations in the DFT code (104 atoms): 55 s on one H100.", "search for forms and paths on a learned potential (103 atoms): 441 s on 16 vCPUs (AMD EPYC).", "r²SCAN single points on proposed structures in the DFT code, 2 runs (103 atoms): 12 to 16 s each on one H100.", "r²SCAN climbing-image elastic band in the DFT code (103 atoms): 38 s on one H100.", "r²SCAN climbing-image elastic band in the DFT code, 3 runs (103 atoms): 476 to 990 s each on 16 vCPUs (AMD EPYC, Intel Xeon 6975P-C).", "r²SCAN relaxation (103 atoms): 11 s on one H100.", "PBEsol single point, with a search for lower electronic states, in the DFT code, 5 runs (103 atoms): 86 to 140 s each on 16 vCPUs (AMD EPYC, Intel Xeon 6975P-C).", "RPBE single point, with a search for lower electronic states, in the DFT code, 5 runs (103 atoms): 135 to 242 s each on 16 vCPUs (AMD EPYC, AMD EPYC 9755, Intel Xeon 6975P-C, Intel Xeon Platinum 8488C).", "r²SCAN vibrations, for some of the atoms, in the DFT code, 10 runs (103 atoms): 101 to 142 s each on one H100."]}